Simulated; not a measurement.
{"formula": "Zr2Fe3Al", "space_group": "R-3m", "property": "orbital make-up of the electronic states", "method": {"name": "r²SCAN, with Löwdin's projections of the states", "program": "our DFT code", "known_error": "In our tests on 61 crystals, our DFT code and VASP agreed within 0.05 eV on a centre and 1 point on a share nine times in ten, but another choice of orbitals often changes a share by 10 to 60% of itself, and typically moves a centre by 0.1 eV, or by 0.3 for an early metal's d and 0.7 for a metal's p."}, "notes": ["Our DFT code projects the states on free atoms' orbitals, made orthogonal by Löwdin's method, and our own script averages over energy, so counts and shares are approximate.", "A shell's centre is the mean energy of the middle 80% of its filled states, over all its element's atoms, and its marks are the means around their 10% and 90% points. Its count includes its share of the bonds, so a formally empty shell has one too.", "Energies are from the Fermi level, and states are counted down to −12 eV, or −17 for Zr 4d and Al 3p. A shell may have gaps between its marks, so its centre is a mean and needn't be a level. Weight in a distant band can pull a mark far out, and the centre too.", "Densities of states are of both spins, and are converged to about 5%, except beside narrow peaks and in dips. Those at the Fermi level are averaged over about 0.1 eV, so beside a steep edge they take in its tail.", "The rest of the states lies in shells that aren't named, such as most elements' outer s, or in no orbital, as between the atoms. Most metals' empty p shells aren't projected on, so their neighbours' counts and shares take in part of that weight.", "The remaining notes are on the crystal's structure and ground state.", "r²SCAN puts the magnetic metals Cr, Fe and Co too low in energy beside many of their compounds, so one that has been made can seem unstable, most of all where that element is among its competing phases.", "r²SCAN can give a metal moments that are too large, or that the real one lacks, and can choose the wrong order."], "caution": "The crystal's structure or ground state is in some doubt; see the notes after the results.", "values": {"filled_shells": {"Zr 4d": {"electrons_per_atom": 3.2, "centre_eV": -1.9, "lower_mark_eV": -4.4, "upper_mark_eV": -0.4}, "Fe 3d": {"electrons_per_atom": 6.7, "centre_eV": -2.38, "lower_mark_eV": -3.9, "upper_mark_eV": -0.8}, "Al 3p": {"electrons_per_atom": 2.6, "centre_eV": -2.9, "lower_mark_eV": -5.1, "upper_mark_eV": -0.8}}, "states_at_the_fermi_level_per_eV_per_atom": 0.78, "mean_states_per_eV_per_atom_in_ranges_from_the_fermi_level": {"−1.5 to 0 eV": 1.13, "−0.3 to 0 eV": 0.76, "0 to 0.3 eV": 0.69, "0 to 1.5 eV": 0.84}, "shares_at_the_fermi_level_percent": {"Zr 4d": 42, "Fe 3d": 37, "Al 3p": 7, "the rest": 15}, "states_at_the_fermi_level_per_eV_per_atom_of_its_element": {"Zr 4d": 0.99, "Fe 3d": 0.57, "Al 3p": 0.3}}, "structure": {"cell": {"a": 5.037, "c": 12.55}, "sites": [["Zr", "6c", 0, 0, 0.378], ["Fe", "9d", 0.5, 0, 0.5], ["Al", "3a", 0, 0, 0]], "relaxed_in": "r²SCAN", "starting_structure": "a calculated one from the Alexandria database"}, "ground_state": {"method": "r²SCAN", "program": "our DFT code", "energy_above_hull_meV_per_atom": 15, "magnetic_order": "antiferromagnetic"}, "notes_on_the_results": {"notes": ["Within 1.5 eV of the Fermi level the density of states, per eV and atom and averaged over about 0.1 eV, is highest (2.02) at −0.95 eV. It stays above half of that from −1.78 to −0.73 eV, which reaches beyond those 1.5 eV. Within 1.5 eV of the Fermi level it is lowest (0.56) at −0.30 eV.", "The remaining notes are on the crystal's structure and ground state.", "The crystal lies 15 meV per atom above another structure of this formula, one from the Materials Project in space group P6_3/mmc."]}, "run_times": {"this_property": ["Our DFT code, r²SCAN single point with density of states (12 atoms, 8×8×8 k-mesh, 15×15×15 k-mesh for the density of states, spin-polarised): 44 s on 16 vCPUs (AMD EPYC)."]}}